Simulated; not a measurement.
{"formula": "Ba3CaLa2Cu6O13", "space_group": "Cm", "property": "electric field gradients and quadrupole couplings", "method": {"name": "r²SCAN+U (U = 3 eV on Cu)", "program": "dft", "known_error": "In our tests on 74 crystals, none a known magnet or with a U, 83 quadrupole couplings lay typically 10% from the measured ones, but small ones can be far off, and in four salts with nearly degenerate d orbitals Fe's Mössbauer splittings were mostly 1.6 to 3 times too large."}, "notes": ["The gradients are for atoms at rest. Vzz is the tensor's principal value of largest size. A coupling is the size of eQVzz/h, for the isotope's tabulated quadrupole moment Q (Stone, IAEA, INDC(NDS)-0833, 2021). A site's number counts its element's sites in the structure's order.", "The gradients are those of the magnetic state, whose order, uneven filling of the orbitals or slight distortion can give a site a gradient or an asymmetry that the structure's symmetry forbids. Where it makes a site's atoms differ, the largest is given. An NQR line leaves out the hyperfine field of that order, which would split it.", "The remaining notes are on the crystal's structure and ground state.", "In our tests on ten oxides and oxychlorides of divalent Cu, the gap in r²SCAN with a U missed measured ones by 0.4 eV on average, and was from 1.0 too narrow to 0.4 too wide.", "r²SCAN+U can choose the wrong magnetic order, or give one to a crystal that really has none."], "caution": "The crystal's structure or ground state is in some doubt; see the notes after the results.", "values": {"sites": {"Ba1": {"Vzz_1e21_V_per_m2": 12.6, "asymmetry": 0.07, "isotope": "137Ba", "quadrupole_coupling_size_MHz": 71.7, "highest_NQR_line_MHz": 35.9}, "Ba2": {"Vzz_1e21_V_per_m2": 14.7, "asymmetry": 0.34, "isotope": "137Ba", "quadrupole_coupling_size_MHz": 83.8, "highest_NQR_line_MHz": 42.7}, "Ba3": {"Vzz_1e21_V_per_m2": 4.57, "asymmetry": 0.29, "isotope": "137Ba", "quadrupole_coupling_size_MHz": 26.1, "highest_NQR_line_MHz": 13.2}, "Ca": {"Vzz_1e21_V_per_m2": -1.52, "asymmetry": 0.11, "isotope": "43Ca", "quadrupole_coupling_size_MHz": 1.5, "highest_NQR_line_MHz": 0.321}, "La1": {"Vzz_1e21_V_per_m2": 7.41, "asymmetry": 0.55, "isotope": "139La", "quadrupole_coupling_size_MHz": 36.9, "highest_NQR_line_MHz": 7.66}, "La2": {"Vzz_1e21_V_per_m2": -9.26, "asymmetry": 0.18, "isotope": "139La", "quadrupole_coupling_size_MHz": 46.1, "highest_NQR_line_MHz": 9.86}, "Cu1": {"Vzz_1e21_V_per_m2": -8.85, "asymmetry": 0.06, "Vzz_axis": "along c", "isotope": "63Cu", "quadrupole_coupling_size_MHz": 47.1, "highest_NQR_line_MHz": 23.6}, "Cu2": {"Vzz_1e21_V_per_m2": 7.24, "asymmetry": 0.36, "Vzz_axis": "towards a neighbouring O", "isotope": "63Cu", "quadrupole_coupling_size_MHz": 38.5, "highest_NQR_line_MHz": 19.7}, "Cu3": {"Vzz_1e21_V_per_m2": -7.6, "asymmetry": 0.09, "Vzz_axis": "along c", "isotope": "63Cu", "quadrupole_coupling_size_MHz": 40.4, "highest_NQR_line_MHz": 20.2}, "O1": {"Vzz_1e21_V_per_m2": 10.7, "asymmetry": 0.36, "isotope": "17O", "quadrupole_coupling_size_MHz": 6.64, "highest_NQR_line_MHz": 1.94}, "O2": {"Vzz_1e21_V_per_m2": 10.2, "asymmetry": 0.32, "isotope": "17O", "quadrupole_coupling_size_MHz": 6.33, "highest_NQR_line_MHz": 1.86}, "O3": {"Vzz_1e21_V_per_m2": 12.0, "asymmetry": 0.57, "isotope": "17O", "quadrupole_coupling_size_MHz": 7.42, "highest_NQR_line_MHz": 2.11}, "O4": {"Vzz_1e21_V_per_m2": 10.5, "asymmetry": 0.27, "isotope": "17O", "quadrupole_coupling_size_MHz": 6.49, "highest_NQR_line_MHz": 1.92}, "O5": {"Vzz_1e21_V_per_m2": 10.9, "asymmetry": 0.32, "isotope": "17O", "quadrupole_coupling_size_MHz": 6.73, "highest_NQR_line_MHz": 1.98}, "O6": {"Vzz_1e21_V_per_m2": 6.05, "asymmetry": 0.35, "isotope": "17O", "quadrupole_coupling_size_MHz": 3.74, "highest_NQR_line_MHz": 1.1}, "O7": {"Vzz_1e21_V_per_m2": 5.92, "asymmetry": 0.46, "isotope": "17O", "quadrupole_coupling_size_MHz": 3.67, "highest_NQR_line_MHz": 1.06}, "O8": {"Vzz_1e21_V_per_m2": 10.2, "asymmetry": 0.3, "isotope": "17O", "quadrupole_coupling_size_MHz": 6.33, "highest_NQR_line_MHz": 1.87}, "O9": {"Vzz_1e21_V_per_m2": 10.7, "asymmetry": 0.35, "isotope": "17O", "quadrupole_coupling_size_MHz": 6.61, "highest_NQR_line_MHz": 1.94}}}, "structure": {"cell": {"a": 7.741, "b": 7.833, "c": 11.838, "beta": 89.86}, "sites": [["Ba", "2a", 0, 0, 0], ["Ba", "2a", 0.0029, 0, 0.3878], ["Ba", "2a", 0.4966, 0, 0.0045], ["Ca", "2a", 0.5012, 0, 0.7034], ["La", "2a", 0.5065, 0, 0.4099], ["La", "2a", 0.9997, 0, 0.6956], ["Cu", "4b", 0.249, 0.2505, 0.5526], ["Cu", "4b", 0.2542, 0.2257, 0.2034], ["Cu", "4b", 0.2502, 0.2502, 0.8378], ["O", "2a", 0.2506, 0, 0.8267], ["O", "2a", 0.2541, 0, 0.5541], ["O", "2a", 0.3292, 0, 0.235], ["O", "2a", 0.7452, 0, 0.5659], ["O", "2a", 0.7507, 0, 0.8286], ["O", "4b", 0.219, 0.2906, 0.3511], ["O", "4b", 0.2503, 0.2569, 0.0521], ["O", "4b", 0.4983, 0.2445, 0.5585], ["O", "4b", 0.5004, 0.2506, 0.8257]], "relaxed_in": "r²SCAN+U (U = 3 eV on Cu)", "starting_structure": "a calculated one from the Materials Project"}, "ground_state": {"method": "r²SCAN+U", "program": "dft", "energy_above_hull_meV_per_atom": 19, "magnetic_order": "antiferromagnetic"}, "notes_on_the_results": {"notes": ["By Löwdin's projections, Cu1's d orbitals hold 9.33 electrons, and dxy + dx²−y² − (dxz + dyz)/2 − dz² is −0.54, with z along the axis of Vzz; Cu2's d orbitals hold 9.34 electrons, and dxy + dx²−y² − (dxz + dyz)/2 − dz² is +0.16, with z along the axis of Vzz; Cu3's d orbitals hold 9.33 electrons, and dxy + dx²−y² − (dxz + dyz)/2 − dz² is −0.53, with z along the axis of Vzz. These counts move charge from anions to cations, so they compare only between sites with like neighbours, and to about 0.03 electron. A positive imbalance makes Vzz more positive, but uneven p orbitals, which aren't counted, often outweigh it.", "The remaining notes are on the crystal's structure and ground state.", "The electrons with a U may settle in several states, and this is the lowest that a search found in this cell."]}, "run_times": {"this_property": ["r²SCAN+U single point with electric field gradients (25 atoms, 100 k-points, spin-polarised): 2.4 min on 16 vCPUs (AMD EPYC).", "r²SCAN+U single point (25 atoms, 100 k-points, spin-polarised): 3.3 min on 16 vCPUs (AMD EPYC).", "Together these used 91 vCPU-minutes."]}}